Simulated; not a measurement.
{"formula": "Rb2HfSe3", "space_group": "Cmcm", "property": "phonon spectrum", "method": {"name": "harmonic phonons by finite displacements in r²SCAN+rVV10", "program": "Our DFT code for the forces and phonopy 4.13 for the interpolation, with our own scripts for the force constants and sums", "known_error": "In our tests of r²SCAN, 11 of 136 crystals with a measured structure had an imaginary mode, and in 7 crystals whose lowest mode was at 20i to 73i cm⁻¹, VASP's lay within 9 cm⁻¹ of it."}, "notes": ["The force constants are from frozen waves at 6 distinct wavevectors, on a superlattice that is at least 14 Å across.", "The LO–TO splitting is from Born charges and ε∞ found by perturbation theory in our DFT code with r²SCAN.", "The optical frequencies at Γ are without the shift of the longitudinal modes.", "The zone's boundary is listed only where a wave doubles the cell.", "The dispersion's lines are in the reciprocal axes of the conventional cell, and run from Γ up to the wave that doubles the primitive cell. A point with * is interpolated, which is least sure for the lowest branches, and can make a real mode imaginary. At ζ = 0 the longitudinal modes have their shift for that direction.", "A negative frequency is an imaginary one.", "Wavevectors q are in the reciprocal axes of the conventional cell.", "The values leave out spin–orbit coupling.", "The remaining notes are on the crystal's structure and ground state.", "The gap in r²SCAN+rVV10 is typically 20 to 30% too narrow, by our tests."], "caution": "Some of these results are doubtful; see the notes after them.", "values": {"has_imaginary_modes": true, "most_imaginary_frequency_cm-1": -20, "most_imaginary_at": "q = (1, 0, 0)", "highest_frequency_cm-1": 278, "optical_frequencies_at_gamma_cm-1": [17, 33, 42, 52, 54, 57, 62, 66, 67, 69, 69, 71, 71, 74, 85, 91, 94, 94, 94, 96, 103, 118, 123, 151, 157, 158, 206, 206, 210, 222, 223, 257, 267], "highest_longitudinal_frequency_at_gamma_cm-1": 278, "frequencies_at_zone_boundary_cm-1": {"q = (1, 0, 0)": [-20, 23, 27, 28, 38, 40, 44, 47, 51, 64, 65, 65, 68, 69, 72, 82, 83, 88, 88, 90, 90, 96, 103, 107, 114, 123, 150, 157, 158, 206, 209, 209, 223, 231, 256, 273], "q = (1/2, 1/2, 0)": [16, 25, 27, 30, 36, 43, 44, 53, 54, 55, 61, 69, 71, 72, 73, 74, 76, 82, 85, 93, 96, 96, 96, 108, 116, 126, 151, 157, 158, 206, 207, 210, 222, 228, 268, 270], "q = (0, 0, 1/2)": [16, 16, 32, 32, 52, 52, 55, 55, 61, 61, 61, 61, 72, 72, 78, 78, 78, 78, 92, 92, 97, 97, 98, 98, 115, 115, 179, 179, 196, 196, 203, 203, 223, 223, 261, 261], "q = (1/2, 1/2, 1/2)": [18, 18, 25, 25, 46, 46, 52, 52, 63, 63, 64, 64, 73, 73, 76, 76, 83, 83, 89, 89, 90, 90, 105, 105, 114, 114, 180, 180, 197, 197, 203, 203, 217, 217, 263, 263], "q = (1, 0, 1/2)": [33, 33, 34, 34, 42, 42, 52, 52, 55, 55, 57, 57, 62, 62, 75, 75, 88, 88, 91, 91, 96, 96, 105, 105, 116, 116, 181, 181, 198, 198, 203, 203, 214, 214, 262, 262]}, "dispersion_cm-1": {"(ζ, 0, 0)": {"ζ = 0": [0, 0, 0, 17, 33, 42, 52, 54, 57, 62, 66, 67, 69, 71, 71, 74, 81, 85, 91, 94, 94, 95, 103, 103, 118, 123, 151, 157, 157, 206, 206, 210, 222, 237, 257, 267], "ζ = 1/2*": [-15, 19, 20, 31, 34, 39, 48, 52, 55, 58, 65, 65, 68, 71, 72, 77, 81, 84, 90, 91, 95, 95, 104, 105, 116, 122, 151, 157, 158, 205, 208, 210, 223, 234, 256, 270], "ζ = 1": [-20, 23, 27, 28, 38, 40, 44, 47, 51, 64, 65, 65, 68, 69, 72, 82, 83, 88, 88, 90, 90, 96, 103, 107, 114, 123, 150, 157, 158, 206, 209, 209, 223, 231, 256, 273]}, "(0, ζ, 0)": {"ζ = 0": [0, 0, 0, 17, 33, 42, 52, 54, 57, 62, 66, 67, 69, 69, 71, 72, 74, 85, 91, 94, 94, 94, 103, 107, 118, 124, 151, 157, 157, 206, 206, 210, 223, 223, 267, 278], "ζ = 1/2*": [6, 25, 29, 30, 37, 44, 44, 44, 49, 56, 67, 70, 70, 72, 74, 74, 79, 82, 85, 94, 96, 96, 99, 104, 116, 126, 151, 157, 158, 206, 207, 209, 223, 227, 264, 276], "ζ = 1": [-20, 23, 27, 28, 38, 40, 44, 47, 51, 64, 65, 65, 68, 69, 72, 82, 83, 88, 88, 90, 90, 96, 103, 107, 114, 123, 150, 157, 158, 206, 209, 209, 223, 231, 256, 273]}, "(0, 0, ζ)": {"ζ = 0": [0, 0, 0, 26, 33, 42, 52, 54, 57, 62, 67, 67, 69, 69, 71, 71, 74, 85, 91, 94, 94, 95, 95, 103, 118, 123, 157, 157, 206, 206, 210, 214, 222, 223, 257, 267], "ζ = 5/24*": [-6, 17, 25, 34, 39, 40, 53, 55, 59, 62, 64, 65, 69, 71, 73, 74, 76, 84, 87, 90, 94, 95, 101, 104, 116, 120, 163, 164, 202, 205, 207, 217, 217, 224, 258, 266], "ζ = 1/4*": [-5, 20, 27, 32, 42, 44, 53, 55, 59, 62, 63, 65, 69, 72, 73, 76, 77, 83, 85, 90, 94, 94, 100, 106, 115, 120, 165, 167, 200, 204, 206, 214, 218, 224, 258, 265], "ζ = 1/2": [16, 16, 32, 32, 52, 52, 55, 55, 61, 61, 61, 61, 72, 72, 78, 78, 78, 78, 92, 92, 97, 97, 98, 98, 115, 115, 179, 179, 196, 196, 203, 203, 223, 223, 261, 261]}}, "density_of_states": {"bin_width_cm-1": 20, "percent_of_modes": [3, 10, 14, 19, 17, 8, 1, 2, 4, 3, 10, 4, 1, 5], "percent_imaginary": 0.3}, "mean_frequency_cm-1": null, "zero_point_energy_meV_per_atom": null, "vibrational_entropy_J_per_K_mol_atoms": null, "isochoric_heat_capacity_J_per_K_mol_atoms": null}, "structure": {"cell": {"a": 12.499, "b": 9.117, "c": 7.063}, "sites": [["Rb", "8g", 0.1553, 0.1664, 0.25], ["Hf", "4c", 0, 0.584, 0.25], ["Se", "4c", 0, 0.8533, 0.25], ["Se", "8e", 0.3566, 0, 0]], "relaxed_in": "r²SCAN+rVV10", "starting_structure": "a calculated one, made by putting other elements into a structure from the Materials Project or the Crystallography Open Database and relaxing it with the learned potential PET-OMat"}, "ground_state": {"method": "r²SCAN+rVV10", "program": "our DFT code", "energy_above_hull_meV_per_atom": 0, "magnetic_order": "none"}, "notes_on_the_results": {"notes": ["There are imaginary modes at 1 of the 6 wavevectors that were calculated. The lowest calculated mode is 20i cm⁻¹ at the zone-boundary point q = (1, 0, 0). It has 74% of its kinetic energy on Se and 17% on Rb, and moves the atoms mostly along c. Se moves furthest. So the crystal would probably distort at 0 K, unless zero-point motion prevents it. Heat can make such a structure stable, which harmonic phonons can't show.", "The sums over the modes don't count as values, since they need every mode to be real. With every imaginary mode, which is 0.3% of all, taken as a real one of the same size, the sums over the zone give a mean frequency of 108 cm⁻¹, a zero-point energy of 20.1 meV per atom, and at 298 K an entropy of 47.4 and a heat capacity of 24.2 J/(K·mol of atoms). The lowest gap in the spectrum runs from 126 to 151 cm⁻¹."]}, "run_times": {"this_property": ["Our DFT code, r²SCAN+rVV10 single point (12 atoms, 64 k-points): 44 s on 4 vCPUs (Intel Xeon).", "Our DFT code, r²SCAN+rVV10 single point, 48 runs: from 14 s (12 atoms, 64 k-points) to 65 s (24 atoms, 32 k-points) on 16 vCPUs (Intel Xeon), summing to 33 min.", "Our DFT code, r²SCAN DFPT permittivity and Born charges with their ground state (12 atoms, 36 k-points, 6×6×6 k-mesh for the density and further k-points of its own for the field's response): 6.4 min on 4 vCPUs (Intel Xeon 6975P-C).", "phonopy, phonon spectrum and thermal properties from given force constants (12 atoms): 4 s on 4 vCPUs (Intel Xeon).", "phonopy, phonon density of states from given force constants (12 atoms): 2 s on 4 vCPUs (Intel Xeon).", "phonopy, phonon dispersion from given force constants (12 atoms): 2 s on 4 vCPUs (Intel Xeon).", "Together these used 9.2 vCPU-hours."]}}